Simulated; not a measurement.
{"formula": "Hf2TiFe", "space_group": "Imm2", "property": "altermagnetism and spin splitting", "method": {"name": "r²SCAN", "program": "dft", "known_error": "Its classing of a given order agreed with a second analysis for all 137 antiferromagnets in our tests, so it is as sure as the calculated order and structure."}, "notes": ["The values leave out spin–orbit coupling.", "The remaining notes are on the crystal's structure and ground state.", "r²SCAN puts the magnetic metals Cr, Fe and Co too low in energy beside many of their compounds, so one that has been made can seem unstable, most of all where that element is among its competing phases.", "r²SCAN can give a metal moments that are too large, or that the real one lacks, and can choose the wrong order."], "values": {"is_altermagnet": false, "largest_spin_moment_within_a_sphere_μB": 1.3}, "structure": {"cell": {"a": 3.201, "b": 4.653, "c": 9.509}, "sites": [["Hf", "2a", 0, 0, 0], ["Hf", "2b", 0, 0.5, 0.2162], ["Ti", "2a", 0, 0, 0.4254], ["Fe", "2b", 0, 0.5, 0.7253]], "relaxed_in": "r²SCAN", "starting_structure": "a calculated one from the Alexandria database"}, "ground_state": {"method": "r²SCAN", "program": "dft", "energy_above_hull_meV_per_atom": 78, "magnetic_order": "antiferromagnetic"}, "notes_on_the_results": {"notes": ["In the calculated order, spins are parallel out to 4.65 Å, and opposed in half of the Fe–Fe pairs at 5.53 Å and in none at 5.65 Å. The real crystal's pattern can be another.", "It isn't an altermagnet, since a translation takes one spin's atoms to the other's, which makes the two spins' bands the same at every k-point. None of the orders that were searched is one."]}}